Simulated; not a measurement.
{"material": "PbI₂ on GaSe", "family": "stacked monolayers of unlike semiconductors", "design": {"first": "GaSe", "second": "PbI2"}, "what": "The band offsets of one monolayer on another. The barrier for an electron is the second sheet's conduction edge less the first's, and for a hole the first's valence edge less the second's. Where a sheet's two faces are of different elements, the one named last faces the other sheet. A polar sheet's free structure may be given either way up. No sheet's stability was tested. Structures are Cartesian, in Å.", "method": "The programs are VASP 6.6.1 (our patched build r9) and our DFT code, both without spin polarisation. Each free sheet is relaxed in r²SCAN+rVV10 in VASP, within its structure type, after a rough relaxation in PBEsol. Its band edges against the vacuum are from HSE06 in VASP, plus a shift by spin–orbit coupling. Its r²SCAN edges, which are given for comparison, are also VASP's, without the coupling. For GaSe, the spin–orbit shift is from r²SCAN in VASP. For PbI₂, the spin–orbit shift is the difference between HSE06's bands with and without the coupling, in our DFT code. That sheet's bands are then interpolated onto a finer k-mesh, with the help of r²SCAN's bands with the coupling, also from our DFT code. A slightly strained common cell gives the spacing, the binding and the dipole that joining makes, which is added to the offsets. The stack is relaxed in r²SCAN+rVV10 in VASP, with no dipole correction, and then in our DFT code, with a dipole correction, to forces of 0.03 eV/Å. Its binding and dipole are from single points in r²SCAN+rVV10 in our DFT code, with a dipole correction and without spin–orbit coupling. The common cell stands for a twisted or incommensurate stack, on which the spacing and binding depend. The sheets' mixing of states and screening of each other are left out, as are excitons, and an alloy is one ordered cell. The check against measurements used only VASP, with spin–orbit shifts from r²SCAN, so the steps in our DFT code are untested against measurement.", "check_against_measurements": {"summary": "No barrier for electrons was scored against a measurement in this family. Five between dichalcogenides of Mo, W or Pt were missed by 0.07 eV on average (Baranowski 2017, Li 2021, Catanzaro 2023, Zhao 2024, Zhang 2025). The one that was found for another sheet, from MoS₂ into BN, is converted from two measurements for holes that disagree (Xing 2020, Huberich 2026), and the calculation is 1.3 eV under their mean. The barrier for holes failed its check, mostly through doubtful measurements that it missed by up to 2.8 eV, as from WSe₂ into SnS₂ (Zribi 2019). It was 0.4 to 0.5 eV too small into BN from three dichalcogenides (Ulstrup 2019, Sushko 2020, Magorrian 2022), and 0.4 too large from MoSe₂ into PbI₂ (Xiao 2020). From WS₂ into GaS it is 0.97 eV, against 0.58 for stoichiometric GaS and 0.92 for a sulphur-poor film (Lu 2021). The least change below is a guess from those misses. No binding energy was checked.", "properties": {"barrier for electrons": {"bar": "unchecked", "least_change_taken_as_resolved": "0.6 eV"}}, "failed": {"barrier for holes": "an error in a change of 1.12 eV, against a bar of 0.35 and 1.07 for predicting no change, mostly through three doubtful measurements among nine"}}, "first": {"name": "GaSe", "formula": "GaSe", "structure_type": "like GaSe, with pairs of bonded cations", "edges_against_the_facing_vacuum_eV": {"r2SCAN": {"valence": -6.069, "conduction": -3.491}, "HSE06": {"valence": -6.356, "conduction": -3.353}, "HSE06_with_spin_orbit_shift": {"valence": -6.333, "conduction": -3.35}}, "edges_in_this_cell's_zone": ["0.28 Å⁻¹ from Γ", "Γ"], "gap_eV": 2.983, "least_direct_gap_eV": 3.05, "vacuum_rise_from_far_to_facing_side_eV": 0.0, "before_relaxing": {"symbols": ["Se", "Ga", "Ga", "Se"], "cell": [[3.7268, 0.0, 0.0], [-1.8634, 3.227503, 0.0], [0.0, 0.0, 18.655148]], "positions": [[0.0, 2.151669, 7.0], [0.0, 0.0, 8.107574], [0.0, 0.0, 10.547574], [0.0, 2.151669, 11.655148]]}, "relaxed": {"symbols": ["Se", "Ga", "Ga", "Se"], "cell": [[3.751026, 0.0, 0.0], [-1.875513, 3.248484, 0.0], [0.0, 0.0, 18.760122]], "positions": [[-0.0, 2.165656, 7.0], [-0.0, 0.0, 8.164081], [-0.0, 0.0, 10.596041], [-0.0, 2.165656, 11.760122]]}}, "second": {"name": "PbI2", "formula": "PbI2", "structure_type": "octahedra, like CdI₂", "edges_against_the_facing_vacuum_eV": {"r2SCAN": {"valence": -6.648, "conduction": -3.652}, "HSE06": {"valence": -6.923, "conduction": -3.611}, "HSE06_with_spin_orbit_shift": {"valence": -6.747, "conduction": -4.297}}, "edges_in_this_cell's_zone": ["0.29 Å⁻¹ from Γ", "Γ"], "gap_eV": 2.45, "least_direct_gap_eV": 2.702, "vacuum_rise_from_far_to_facing_side_eV": 0.0, "before_relaxing": {"symbols": ["I", "Pb", "I"], "cell": [[4.4902, 0.0, 0.0], [-2.2451, 3.888627, 0.0], [0.0, 0.0, 17.543427]], "positions": [[0.0, 2.592418, 7.0], [0.0, 0.0, 8.771713], [2.2451, 1.296209, 10.543427]]}, "relaxed": {"symbols": ["I", "Pb", "I"], "cell": [[4.564774, 0.0, 0.0], [-2.282387, 3.95321, 0.0], [0.0, 0.0, 17.767776]], "positions": [[-0.0, 2.635473, 7.0], [-0.0, 0.0, 8.883888], [2.282387, 1.317737, 10.767776]]}}, "alignment": "type II, with electrons in PbI₂ and holes in GaSe, 2.01 eV apart", "barriers_from_first_into_second_eV": {"electron": -0.973, "hole": 0.44}, "stack": {"principal_strains": [[0.0063, 0.0063], [-0.0062, -0.0062]], "spacing_A": 3.646, "rigid_binding_meV_per_A2": 10.0, "rise_of_second_sheet_by_the_dipole_eV": -0.026, "before_relaxing": {"symbols": ["Se", "Ga", "Ga", "Se", "Se", "Ga", "Ga", "Se", "Se", "Ga", "Ga", "Se", "Se", "Ga", "Ga", "Se", "Se", "Ga", "Ga", "Se", "Se", "Ga", "Ga", "Se", "Se", "Ga", "Ga", "Se", "Se", "Ga", "Ga", "Se", "Se", "Ga", "Ga", "Se", "Se", "Ga", "Ga", "Se", "Se", "Ga", "Ga", "Se", "Se", "Ga", "Ga", "Se", "Se", "Ga", "Ga", "Se", "I", "Pb", "I", "I", "Pb", "I", "I", "Pb", "I", "I", "Pb", "I", "I", "Pb", "I", "I", "Pb", "I", "I", "Pb", "I", "I", "Pb", "I", "I", "Pb", "I"], "cell": [[13.609684, 0.0, 0.0], [-6.804842, 11.786332, 0.0], [0.0, 0.0, 26.001898]], "positions": [[-1.570348, 9.368623, 7.0], [-3.140696, 10.879691, 8.164081], [-3.140696, 10.879691, 10.596041], [-1.570348, 9.368623, 11.760122], [2.093798, 8.461982, 7.0], [0.523449, 9.97305, 8.164081], [0.523449, 9.97305, 10.596041], [2.093798, 8.461982, 11.760122], [5.757943, 7.555341, 7.0], [4.187595, 9.066409, 8.164081], [4.187595, 9.066409, 10.596041], [5.757943, 7.555341, 11.760122], [9.422089, 6.6487, 7.0], [7.851741, 8.159768, 8.164081], [7.851741, 8.159768, 10.596041], [9.422089, 6.6487, 11.760122], [-0.523449, 5.742059, 7.0], [-2.093798, 7.253128, 8.164081], [-2.093798, 7.253128, 10.596041], [-0.523449, 5.742059, 11.760122], [3.140696, 4.835418, 7.0], [1.570348, 6.346487, 8.164081], [1.570348, 6.346487, 10.596041], [3.140696, 4.835418, 11.760122], [6.804842, 3.928777, 7.0], [5.234494, 5.439846, 8.164081], [5.234494, 5.439846, 10.596041], [6.804842, 3.928777, 11.760122], [10.468988, 3.022136, 7.0], [8.89864, 4.533205, 8.164081], [8.89864, 4.533205, 10.596041], [10.468988, 3.022136, 11.760122], [0.523449, 2.115496, 7.0], [-1.046899, 3.626564, 8.164081], [-1.046899, 3.626564, 10.596041], [0.523449, 2.115496, 11.760122], [4.187595, 1.208855, 7.0], [2.617247, 2.719923, 8.164081], [2.617247, 2.719923, 10.596041], [4.187595, 1.208855, 11.760122], [7.851741, 0.302214, 7.0], [6.281393, 1.813282, 8.164081], [6.281393, 1.813282, 10.596041], [7.851741, 0.302214, 11.760122], [4.711044, 11.181905, 7.0], [9.945538, 0.906641, 8.164081], [9.945538, 0.906641, 10.596041], [4.711044, 11.181905, 11.760122], [-5.234494, 10.275264, 7.0], [0.0, 0.0, 8.164081], [0.0, 0.0, 10.596041], [-5.234494, 10.275264, 11.760122], [-1.958281, 6.717963, 19.001898], [-4.226561, 8.027555, 17.11801], [9.383123, 5.40837, 15.234122], [2.57828, 6.717963, 19.001898], [0.31, 8.027555, 17.11801], [0.31, 5.40837, 15.234122], [7.114842, 6.717963, 19.001898], [4.846561, 8.027555, 17.11801], [4.846562, 5.40837, 15.234122], [0.31, 2.789185, 19.001898], [-1.958281, 4.098777, 17.11801], [11.651404, 1.479592, 15.234122], [4.846561, 2.789185, 19.001898], [2.578281, 4.098777, 17.11801], [2.578281, 1.479592, 15.234122], [9.383122, 2.789185, 19.001898], [7.114842, 4.098777, 17.11801], [7.114842, 1.479592, 15.234122], [-4.226562, 10.64674, 19.001898], [0.31, 0.17, 17.11801], [7.114842, 9.337147, 15.234122], [0.31, 10.64674, 19.001898], [4.846561, 0.17, 17.11801], [-1.95828, 9.337147, 15.234122], [4.846561, 10.64674, 19.001898], [9.383123, 0.17, 17.11801], [2.578281, 9.337147, 15.234122]]}, "relaxed": {"symbols": ["Se", "Ga", "Ga", "Se", "Se", "Ga", "Ga", "Se", "Se", "Ga", "Ga", "Se", "Se", "Ga", "Ga", "Se", "Se", "Ga", "Ga", "Se", "Se", "Ga", "Ga", "Se", "Se", "Ga", "Ga", "Se", "Se", "Ga", "Ga", "Se", "Se", "Ga", "Ga", "Se", "Se", "Ga", "Ga", "Se", "Se", "Ga", "Ga", "Se", "Se", "Ga", "Ga", "Se", "Se", "Ga", "Ga", "Se", "I", "Pb", "I", "I", "Pb", "I", "I", "Pb", "I", "I", "Pb", "I", "I", "Pb", "I", "I", "Pb", "I", "I", "Pb", "I", "I", "Pb", "I", "I", "Pb", "I"], "cell": [[13.609684, 0.0, 0.0], [-6.804842, 11.786332, 0.0], [0.0, 0.0, 26.207125]], "positions": [[-1.553802, 9.389173, 6.989006], [-3.121539, 10.897405, 8.150087], [-3.118191, 10.902739, 10.579614], [-1.539303, 9.381786, 11.691705], [2.122412, 8.469563, 7.000345], [0.547362, 9.986958, 8.130624], [0.553293, 9.98414, 10.556118], [2.099901, 8.458921, 11.714046], [5.773338, 7.561926, 7.026019], [4.206887, 9.078019, 8.168999], [4.208745, 9.074622, 10.602586], [5.775223, 7.569822, 11.767933], [9.423618, 6.661174, 7.009435], [7.864859, 8.178207, 8.170454], [7.863586, 8.185408, 10.604497], [9.448318, 6.68325, 11.735297], [-0.507343, 5.744535, 6.997959], [-2.079802, 7.268497, 8.126991], [-2.083522, 7.272437, 10.551693], [-0.523422, 5.767487, 11.710451], [3.167658, 4.837617, 7.020899], [1.586976, 6.352254, 8.144001], [1.582047, 6.345635, 10.572288], [3.14114, 4.848218, 11.758899], [6.821432, 3.945912, 7.030306], [5.250981, 5.450824, 8.187069], [5.249038, 5.4493, 10.624523], [6.82636, 3.941868, 11.777155], [10.481942, 3.03698, 7.023877], [8.914559, 4.550508, 8.177151], [8.912841, 4.553856, 10.612468], [10.481841, 3.040965, 11.763017], [0.54388, 2.124376, 7.02632], [-1.031271, 3.636642, 8.165998], [-1.037071, 3.634711, 10.59902], [0.533609, 2.135677, 11.7701], [4.211722, 1.231783, 7.019789], [2.635647, 2.729211, 8.179991], [2.63301, 2.727329, 10.616042], [4.218566, 1.217106, 11.75394], [7.878282, 0.32882, 7.011846], [6.306011, 1.828535, 8.175924], [6.312113, 1.827848, 10.610976], [7.878179, 0.293682, 11.74122], [4.732512, 11.196688, 7.026272], [9.968503, 0.921146, 8.176615], [9.973027, 0.91822, 10.612033], [4.729042, 11.183944, 11.769554], [-5.224205, 10.292682, 7.01845], [0.017478, 0.014273, 8.183461], [0.017477, 0.016136, 10.620382], [-5.198342, 10.298387, 11.753545], [-1.992874, 6.685432, 19.17966], [-4.282377, 7.980232, 17.298674], [9.34659, 5.342824, 15.396088], [2.545121, 6.682829, 19.194176], [0.284205, 8.006478, 17.311552], [0.325582, 5.383305, 15.414157], [7.053787, 6.698418, 19.208899], [4.810985, 8.00469, 17.288145], [4.834005, 5.389095, 15.383512], [0.291205, 2.739796, 19.166911], [-1.978765, 4.063346, 17.278364], [11.621065, 1.4606, 15.354469], [4.820903, 2.748929, 19.214316], [2.566915, 4.066196, 17.294318], [2.539055, 1.45392, 15.373018], [9.371227, 2.785837, 19.192608], [7.075674, 4.074251, 17.308472], [7.043473, 1.482262, 15.392005], [-4.285415, 10.608054, 19.172336], [0.269355, 0.137523, 17.250033], [7.065953, 9.283631, 15.370697], [0.282739, 10.640042, 19.181236], [4.796779, 0.150825, 17.299357], [-2.018098, 9.296043, 15.438701], [4.801046, 10.639724, 19.164858], [9.345412, 0.172942, 17.277084], [2.544842, 9.35109, 15.408888]]}}, "run_times": ["HSE06 bands of a free sheet in our DFT code, on 12×12 k-points (3 atoms): 80 s on 16 vCPUs (Intel Xeon).", "HSE06 bands of a free sheet with spin–orbit coupling in our DFT code, on 12×12 k-points (3 atoms): 552 s on 16 vCPUs (Intel Xeon).", "r²SCAN bands of a free sheet with spin–orbit coupling in our DFT code, on 24×24 k-points (3 atoms): 36 s on 16 vCPUs (Intel Xeon).", "relaxation in r²SCAN+rVV10, in our DFT code (79 atoms): 244 s on 16 vCPUs (Intel Xeon).", "single point in r²SCAN+rVV10, in our DFT code, 3 runs (27 to 79 atoms): 24 to 54 s each on 16 vCPUs (AMD EPYC, Intel Xeon)."]}